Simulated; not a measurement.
{"formula": "SrCdOSe", "space_group": "P6_3mc", "property": "effective masses", "method": {"name": "r²SCAN without spin–orbit coupling or phonons, as the bare bands' conductivity masses, averaged over each edge's carriers at 300 K", "program": "The DFT code and BoltzTraP2 26.3.1", "known_error": "In our tests against HSE06 with spin–orbit coupling, r²SCAN's mean masses were 8% off for the electrons of 12 semiconductors and 13% off for the holes of nine, which were mostly too light."}, "notes": ["A carrier's mass is the harmonic mean over directions.", "The distance to the next band is the least at one k-point, among the states within 0.1 eV of the edge.", "The remaining notes are on the crystal's structure and ground state.", "The gap of an oxide of Zn, Cd, In or tetravalent Sn in r²SCAN is often half the real one."], "values": {"electron_mass_mₑ": 0.23, "electron_masses_by_direction_mₑ": {"in the ab plane": 0.21, "along c": 0.27}, "electron_density_of_states_mass_mₑ": 0.22, "effective_density_of_conduction_states_at_300_K_per_cm3": 2.7e+18, "conduction_bottom_at": "Γ", "distance_to_the_next_conduction_band_eV": 0.98, "hole_mass_mₑ": 0.98, "hole_masses_by_direction_mₑ": {"in the ab plane": 0.74, "along c": 2.8}, "hole_density_of_states_mass_mₑ": 1.8, "effective_density_of_valence_states_at_300_K_per_cm3": 5.9e+19, "valence_top_at": "Γ", "distance_to_the_next_valence_band_eV": 0.0}, "structure": {"cell": {"a": 4.127, "c": 12.531}, "sites": [["Sr", "2b", "1/3", "2/3", 0], ["Cd", "2a", 0, 0, 0.2227], ["O", "2a", 0, 0, 0.0534], ["Se", "2b", "1/3", "2/3", 0.3157]], "relaxed_in": "r²SCAN", "starting_structure": "a calculated one from the Open Quantum Materials Database"}, "ground_state": {"method": "r²SCAN", "program": "dft", "energy_above_hull_meV_per_atom": 3, "magnetic_order": "none"}, "notes_on_the_results": {"notes": ["Two bands meet at the valence top, to within 5 meV."]}, "run_times": {"this_property": ["r²SCAN single point with band energies, 4 runs (8 atoms, 72 k-points): from 9 s (bands at 42 k-points) to 31 s (bands at 44 k-points) on 4 vCPUs, summing to 81 s.", "r²SCAN single point with band energies, 2 runs (8 atoms, 72 k-points, bands at 320 k-points): 14 to 30 s each on 16 vCPUs (Intel Xeon).", "BoltzTraP2, band interpolation and Boltzmann transport (8 atoms, 6 bands, 122 irreducible k-points): 16 s on 4 vCPUs (Intel Xeon).", "Together these used 18 vCPU-minutes."]}}